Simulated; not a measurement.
{"formula": "Li2BeF4", "space_group": "R-3", "property": "relaxed structure and ground state", "method": {"name": "MS2", "program": "VASP 6.6.1", "in_general": "The crystal is relaxed with density functional theory in VASP, a plane-wave PAW code, using MS2, a meta-GGA functional, with spin. DFT starts from a learned potential's guess (PET-MAD or PET-OMat) where that lies near the starting structure, and from the starting structure too where the guess goes far. A few collinear magnetic orders are tried wherever a moment survives, and the relaxation keeps the starting symmetry unless such an order lowers it. All this is at 0 K, for perfectly ordered crystals, without zero-point energy, spin–orbit coupling, a Hubbard U or long-range dispersion forces. VASP gives the energies, forces and stresses, and our own optimiser moves the atoms and the cell, with the stress corrected for the finite cutoff. In our tests, runs on one structure settled in states up to 0.17 eV per atom apart, and volumes were up to 8% too small."}, "values": {"volume_Å3_per_atom": 10.71, "density_g_per_cm3": 2.19, "formation_energy_eV_per_atom": -3.09, "band_gap_eV": 8.19, "least_direct_gap_eV": 8.19, "magnetic_order": "none"}, "structure": {"cell": {"a": 13.263, "c": 8.859}, "sites": [["Li", "18f", 0.0153, 0.2072, 0.0851], ["Li", "18f", 0.0203, 0.2142, 0.4186], ["Be", "18f", 0.0147, 0.211, 0.7506], ["F", "18f", 0.0051, 0.323, 0.7508], ["F", "18f", 0.075, 0.2038, 0.8967], ["F", "18f", 0.0814, 0.2085, 0.6069], ["F", "18f", 0.1044, 0.2157, 0.2517]], "relaxed_in": "MS2", "starting_structure": "a measured one from the Crystallography Open Database", "before_relaxation": {"space_group": "R-3", "cell": {"a": 13.29, "c": 8.91}, "sites": [["Li", "18f", 0.0163, 0.2073, 0.0849], ["Li", "18f", 0.0215, 0.2154, 0.4184], ["Be", "18f", 0.0155, 0.2117, 0.7507], ["F", "18f", 0.0059, 0.3232, 0.7514], ["F", "18f", 0.075, 0.2035, 0.8959], ["F", "18f", 0.0818, 0.2092, 0.6077], ["F", "18f", 0.1058, 0.2163, 0.2519]]}}, "measured": ["Measured at an unlisted temperature: a = 13.290 Å and c = 8.910 Å (Burns and Gordon, Acta Crystallographica 20, 135, 1966; COD 2310361). The relaxed volume is 1.0% smaller. In the measured cell, the relaxed fractional coordinates put every atom within 0.02 Å of its measured place."], "notes_on_the_results": {"notes": ["Relaxed Li₂BeF₄: space group R-3, 42 atoms in the primitive cell, 10.71 Å³ per atom, 2.19 g/cm³", "Neighbours: Li1 and Li2 have 4 F at 1.84 to 1.88 Å [LiF₄ tetrahedron, angles 105 to 117°]. Be has 4 F (2 at 1.55 and 2 at 1.56 Å) [BeF₄ tetrahedron]. F1, F2, F3 and F4 have 1 Be at 1.55 to 1.56 Å and 2 Li at 1.84 to 1.88 Å. The shortest Li–Be distance is 2.94 Å, Li–Li 2.96 Å and Be–Be 3.98 Å.", "Formation energy: −3.090 eV per atom, from bcc Li (space group Im-3m), hcp Be (space group P6_3/mmc) and F₂ molecules.", "Magnetism: no moments survive from a start with parallel spins.", "Band gap (MS2): 8.19 eV, direct, at Γ. The valence bands are as high at a point near k = (0.07, 0, 0.27), to within 0.01 eV. Here k is in the reciprocal axes of the conventional cell."]}, "run_times": {"this_calculation": ["The learned potential PET-MAD, first guess at the structure, which DFT may not use (42 atoms): 11 s on 4 vCPUs (AMD EPYC).", "VASP, MS2 single point, 2 runs (42 atoms): 4.0 min (54 k-points) and 4.7 min (3×3×3 k-mesh, spin-polarised, light settings) on 16 vCPUs (AMD EPYC).", "The learned potential PET-OMat, finite-difference Hessian to precondition DFT's relaxation (42 atoms): 13 s on 4 vCPUs (AMD EPYC).", "VASP, MS2 relaxation (42 atoms, 3×3×3 k-mesh, 4 steps): 13 min on 16 vCPUs (AMD EPYC).", "VASP, MS2 single point with band energies (42 atoms, 3×3×3 k-mesh, bands at 69 k-points): 36 min on 16 vCPUs (AMD EPYC).", "Together these used 15 vCPU-hours."]}}